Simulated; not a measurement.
{"formula": "MgNiAu2", "space_group": "P4/mmm", "property": "Bader charges", "method": {"name": "r²SCAN, with Bader's analysis of the density", "program": "our DFT code", "known_error": "In our tests on over 100 crystals, our DFT code's and VASP's mean charges of an element differed by 0.01 e in the median, and by about 0.3 e at most, in perchlorates, where our DFT code's match a calculation with all the electrons."}, "notes": ["A Bader charge is not an oxidation state: in a salt it's usually smaller, and in an alloy it also counts how the atoms share the space.", "Our own script averages the atoms' charges, and gives any maximum of the density on a bond between two like atoms of a non-metal or metalloid to those atoms.", "Electrons between the atoms, as in an electride, count as an atom's unless the density has a maximum there.", "The values leave out spin–orbit coupling."], "values": {"mean_charges_e": {"Mg": 1.63, "Ni": 0.03, "Au": -0.83}, "mean_basin_volumes_Å3": {"Mg": 5.2, "Ni": 13.1, "Au": 21.3}}, "structure": {"cell": {"a": 4.03, "c": 3.755}, "sites": [["Mg", "1a", 0, 0, 0], ["Ni", "1c", 0.5, 0.5, 0], ["Au", "2e", 0, 0.5, 0.5]], "relaxed_in": "r²SCAN", "starting_structure": "a calculated one from the Alexandria database"}, "ground_state": {"method": "r²SCAN", "program": "our DFT code", "energy_above_hull_meV_per_atom": 52, "magnetic_order": "none"}, "run_times": {"this_property": ["Our DFT code, r²SCAN single point with Bader charges (4 atoms, 3,528 k-points): 22 s on 4 vCPUs (AMD EPYC)."]}}